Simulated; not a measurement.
{"formula": "K2CaMgF6", "space_group": "P4/mmm", "property": "relaxed structure and formation energy", "method": {"name": "r²SCAN", "program": "dft", "known_error": "On oxides and halides in our tests, it missed measured formation enthalpies by 0.07 eV per atom and volumes by 1% on average. Its competing phases and elements may have used any of our builds. Put on one zero, their energies agreed within 0.13 meV per atom in nine of ten, but about one magnetic run in fifty ended in another state."}, "notes": ["A learned potential took the relaxation's first steps, and DFT finished it. No distortion of lower symmetry was looked for, except any that an order of spins or orbitals brings, so the crystal may be unstable against one.", "The hull is built from a list of measured and predicted phases of these elements, in the same method. Most of those were relaxed by a learned potential and then loosely by DFT, which in a few left the potential's cell as it was.", "A label such as F1 counts that element's sites, in the structure's order.", "The formation energy is relative to bcc K, fcc Ca, hcp Mg and F₂ molecules.", "Our list of phases has no other structure of this formula, so none was compared.", "The gap of a halide in r²SCAN is typically 25 to 35% too narrow, by our tests."], "values": {"formation_energy_eV_per_atom": -3.62, "energy_above_hull_meV_per_atom": 32, "cohesive_energy_eV_per_atom": 4.7, "band_gap_eV": 7.44, "gap_is_direct": false, "least_direct_gap_eV": 7.62, "density_g_per_cm3": 2.87, "volume_Å3_per_atom": 14.83, "magnetic_order": "none", "dimensions_of_bonding": 3, "is_polar": false, "nearest_neighbours_Å": {"Mg–F": 1.96, "Ca–F": 2.13, "K–F": 2.95}, "neighbours": {"K": "12 F (4 at 2.95 and 8 at 2.98 Å) [KF₁₂ cuboctahedron]", "Ca": "6 F (2 at 2.13 and 4 at 2.21 Å) [CaF₆ octahedron]", "Mg": "6 F (4 at 1.96 and 2 at 2.13 Å) [MgF₆ octahedron]", "F1": "2 Ca at 2.13 Å (180° apart) and 4 K at 2.95 Å", "F2": "2 Mg at 2.13 Å (180° apart) and 4 K at 2.95 Å", "F3": "1 Mg at 1.96 Å, 1 Ca at 2.21 Å and 4 K at 2.98 Å"}, "shortest_distances_of_other_pairs_Å": {"K–Ca": 3.64, "K–Mg": 3.64}, "lowest_mixture_of_other_formulas": [{"formula": "K2MgF4", "space_group": "I4/mmm", "share_of_atoms": 0.7, "formation_energy_eV_per_atom": -3.397, "structure_is_from": "the Materials Project"}, {"formula": "CaF2", "space_group": "Fm-3m", "share_of_atoms": 0.3, "formation_energy_eV_per_atom": -4.245, "structure_is_from": "the Materials Project"}], "energy_above_that_mixture_meV_per_atom": 32}, "structure": {"cell": {"a": 5.897, "c": 4.265}, "sites": [["K", "2e", 0, 0.5, 0.5], ["Ca", "1a", 0, 0, 0], ["Mg", "1c", 0.5, 0.5, 0], ["F", "1b", 0, 0, 0.5], ["F", "1d", 0.5, 0.5, 0.5], ["F", "4j", 0.2653, 0.2653, 0]], "relaxed_in": "r²SCAN", "before_relaxation": {"source": "a calculated one, made by putting other elements into a structure from the Materials Project or the Crystallography Open Database and relaxing it with the learned potential PET-OMat", "space_group": "P4/mmm", "cell": {"a": 6.004, "c": 4.31}, "sites": [["K", "2e", 0, 0.5, 0.5], ["Ca", "1a", 0, 0, 0], ["Mg", "1c", 0.5, 0.5, 0], ["F", "1b", 0, 0, 0.5], ["F", "1d", 0.5, 0.5, 0.5], ["F", "4j", 0.2647, 0.2647, 0]]}}, "notes_on_the_results": {"notes": ["Through its 6 F, Ca shares corners with 2 Ca (Ca–F–Ca 180°) and 4 Mg. Through its 6 F, Mg shares corners with 4 Ca and 2 Mg (Mg–F–Mg 180°). That count leaves out K.", "No moments survive from a start with parallel spins.", "The band gap is indirect, from Z to Γ. The least direct gap lies at Γ."]}, "run_times": {"relaxation_and_ground_state": ["The learned potential PET-MAD, first guess at the structure, which DFT may not use (10 atoms): 19 s on 4 vCPUs (Intel Xeon).", "r²SCAN single point, 2 runs (10 atoms): 14 s (72 k-points, spin-polarised) and 15 s (250 k-points) on 4 vCPUs (Intel Xeon).", "r²SCAN relaxation (10 atoms, 72 k-points, 4 steps): 17 s on 4 vCPUs (Intel Xeon).", "r²SCAN single point with band energies, 2 runs (10 atoms, 72 k-points): 7 s (bands at 13 k-points) and 28 s (bands at 66 k-points) on 4 vCPUs (Intel Xeon).", "Together these used 6.7 vCPU-minutes."]}}